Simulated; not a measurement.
{"formula": "HoNiSb", "space_group": "F-43m", "property": "the gap in a hybrid made for molecules, with unscreened exchange at long range", "method": {"name": "a long-range corrected hybrid, starting from the crystal as relaxed in r²SCAN", "program": "dft", "settings": {"hybrid": "CAM-B3LYP"}, "run_in": "CAM-B3LYP", "as_run": ["The DFT code calculated the crystal as relaxed in r²SCAN, with no atom moved, in CAM-B3LYP, which has 19% exact exchange at short range and 65% at long range, with parameters fitted to molecules."], "in_general": "CAM-B3LYP (Yanai et al., 2004) and LC-ωPBE (Vydrov and Scuseria, 2006) lack a crystal's screening. Spin–orbit coupling and zero-point motion are left out. Allowing for those, in our tests CAM-B3LYP's gaps were 1 to 3 eV too wide in semiconductors and main-group oxides, and LC-ωPBE's 4 to 5, reaching 5 and 7 with partly filled d shells. CAM-B3LYP was within about 1 eV in alkali halides and alkaline-earth fluorides. The DFT code gives the levels and the moments. Our own scripts find the band edges, taking levels between the k-mesh's points from a like hybrid of shorter range.", "caveats": ["The 4f electrons of Ho are held in the core, so these bands lack their levels, some of which may really lie inside a gap.", "Our PAW files hold the 4f electrons of Ho in the core, as those of a trivalent ion, so its 4f moments and levels are left out unless a method treats that shell by name."]}, "notes": ["The DFT code calculated the crystal as relaxed in r²SCAN, with no atom moved, in CAM-B3LYP, which has 19% exact exchange at short range and 65% at long range, with parameters fitted to molecules.", "The 4f electrons of Ho are held in the core, so these bands lack their levels, some of which may really lie inside a gap."], "values": {"band_gap_by_CAM-B3LYP_in_eV": 2.51}, "structure": {"cell": {"a": 6.286}, "sites": [["Ho", "4a", 0, 0, 0], ["Ni", "4c", 0.25, 0.25, 0.25], ["Sb", "4b", 0.5, 0.5, 0.5]], "relaxed_in": "r²SCAN", "starting_structure": "a measured one from the Crystallography Open Database"}, "notes_on_the_results": {"notes": ["Band gap (CAM-B3LYP): 2.51 eV, indirect, from Γ to X. The least direct gap is 3.59 eV, at Γ. r²SCAN's own gap is 0.40 eV, and its least direct gap is 1.32 eV."]}, "run_times": {"this_calculation": ["CAM-B3LYP single point (3 atoms, 6×6×6 k-mesh): 7 s on 16 vCPUs (AMD EPYC).", "The DFT code, double-range-separated hybrid single point with band energies (3 atoms, 6×6×6 k-mesh, bands at 1 k-point): 10 s on 16 vCPUs (AMD EPYC).", "Together these used 4.5 vCPU-minutes."]}}